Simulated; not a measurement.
{"formula": "InAl3P4", "space_group": "P-43m", "property": "a dopant's or impurity's charge states, levels and formation energy", "of": {"defect": "Zn on Al's site"}, "series": ["Guests on Al's site in InAl3P4 (P-43m)", "Zn on Al's site in different crystals"], "results": {"r²SCAN": {"method": {"name": "r²SCAN supercell at one k-point, searched from several starting structures in PBEsol, corrected for its size, and set against HSE06's band edges, with the energies of the states that are stable or nearly so from a larger supercell of 96 atoms", "program": "VASP 6.6.1 for the supercells and the alignment of the band edges, and our DFT code for the host's permittivities, gap in HSE06 and competing phases, with our own scripts for the search, the relaxations and the size correction", "known_error": "As it's run here, 23 levels of single acceptors were 0.20 eV from measured ones on average, or 48% of their mean depth, and mostly too deep. It gave no value for 1 more, which may be the harder ones. The tests of the method as it's run here weren't blind: the calculation, and our rules for which values count, were refined after results on those cases had been seen, though nothing was fitted to them. With earlier builds and no larger supercell, a blind test missed our pass mark on 15 acceptors, whose depths were 0.20 eV from measured ones on average (75% of the mean depth), and mostly too large. Formation energies were checked only for 8 interstitial 3d metals in Si, and were 0.43 eV (16%) from measured ones on average, and mostly too low.", "formation_energies": "They are VASP's, all lowered by 0.02 eV, which is our DFT code's difference from it on single points at a charge of −1, each with its own elements. That is because VASP's PAW files here are lighter."}, "values": {"host_band_gap_in_HSE06_eV": 2.4, "stable_charges": [1, 0, -1], "transition_levels": [{"charges": "+1/0", "above_valence_band_eV": 0.18, "below_conduction_band_eV": 2.22}, {"charges": "0/-1", "above_valence_band_eV": 0.2, "below_conduction_band_eV": 2.2, "kind": "probably a shallow acceptor"}], "formation_energy_with_fermi_level_at_valence_band_top_eV": {"+1": 0.97, "0": 1.15, "-1": 1.36}, "formation_energy_with_fermi_level_in_mid_gap_eV": 0.16, "growth_for_these_energies": {"favours_the_defect": "most", "chemical_potentials_from_elements_at_0_K_eV": {"Zn": -0.2, "Al": -1.1}, "in_equilibrium_with": ["the phases into which the crystal would decompose, in its place", "solid Zn₃P₂ from the Materials Project", "solid ZnP₂ from the Materials Project", "solid AlP from the Materials Project"]}, "unpaired_electrons": {"+1": 2, "0": 1, "-1": 0}}, "bader_charges": {"method": "Bader's partition of r²SCAN's density in our DFT code, on VASP's structures and spins, in units of e. They are usually much smaller than formal charges.", "by_the_cell's_charge": {"+1": {"guest": 0.66, "atom_that_it_replaces": 2.2, "nearest_neighbours": [{"element": "P", "count": 4, "mean_charge": -1.46, "in_the_perfect_crystal": -1.89}]}, "0": {"guest": 0.67, "atom_that_it_replaces": 2.2, "nearest_neighbours": [{"element": "P", "count": 4, "mean_charge": -1.55, "in_the_perfect_crystal": -1.89}]}, "−1": {"guest": 0.68, "atom_that_it_replaces": 2.2, "nearest_neighbours": [{"element": "P", "count": 4, "mean_charge": -1.63, "in_the_perfect_crystal": -1.89}]}}}, "second_code": {"method": "Our DFT code repeated the stable states in r²SCAN as single points on VASP's structures and spins, with its own PAW files and its own energies of the elements. It then searched each for a lower electronic state, with the spin free and the atoms held. The structures, the band edges, any change in a larger supercell and any hydrogen-like estimate are taken from the first calculation, so those aren't checked.", "levels_above_valence_band": {"(+1/0)": {"VASP_eV": 0.18, "difference_as_percent_of_the_gap": -0.2}, "(0/−1)": {"VASP_eV": 0.2, "dft_eV": 0.2, "difference_as_percent_of_the_gap": -0.2}}, "formation_energy_from_the_elements_in_mid_gap": {"VASP_eV": 1.07, "dft_eV": 1.05, "difference_as_percent": -1.7}, "search_by_charge": {"+1": "It found no state more than 0.05 eV lower.", "0": "It found no state more than 0.05 eV lower.", "−1": "It found no state more than 0.05 eV lower."}}}, "HSE06": {"method": {"name": "HSE06 supercell at one k-point, with the atoms relaxed from where r²SCAN left them after a search in PBEsol, and corrected for its size, with r²SCAN's changes of energy in a larger supercell of 96 atoms", "program": "Our DFT code, after the semilocal runs in VASP 6.6.1, with our own scripts for the search, the relaxations and the size correction", "known_error": "As it's run here, 22 levels of single acceptors were 0.12 eV from measured ones on average, or 29% of their mean depth. It gave no value for 2 more, which may be the harder ones. The tests of the method as it's run here weren't blind: the calculation, and our rules for which values count, were refined after results on those cases had been seen, though nothing was fitted to them."}, "values": {"host_band_gap_eV": 2.4, "stable_charges": null, "transition_levels": [{"charges": "+1/0", "above_valence_band_eV": null, "below_conduction_band_eV": null}, {"charges": "0/-1", "above_valence_band_eV": 0.3, "below_conduction_band_eV": 2.11, "doubt": "Its hole may be widely spread, which in so small a cell makes it too deep"}]}}, "DD-RSH-CAM": {"method": {"name": "DD-RSH-CAM supercell at one k-point, with the atoms relaxed from where r²SCAN left them after a search in PBEsol, and corrected for its size, with r²SCAN's changes of energy in a larger supercell of 96 atoms", "program": "Our DFT code, after the semilocal runs in VASP 6.6.1, with our own scripts for the search, the relaxations and the size correction", "known_error": "As it's run here, 20 levels of single acceptors were 0.53 eV from measured ones on average, or 122% of their mean depth, and mostly too deep. We count that as a miss. It gave no value for 4 more, which may be the harder ones. The tests of the method as it's run here weren't blind: the calculation, and our rules for which values count, were refined after results on those cases had been seen, though nothing was fitted to them."}, "values": {"stable_charges": null, "transition_levels": null}}}, "formation_energy_from_the_elements_in_mid_gap": {"about": "The guest comes from its element at 0 K, and any atom that it replaces returns to its own, so no compound limits their chemical potentials. The Fermi level is in the middle of HSE06's gap, and each method has its own lowest charge there. The elements have r²SCAN's structures and magnetic orders in each method, but for weak moments and moves worth under 0.05 eV, and any change that r²SCAN found in a larger supercell is added in each. Unless it's noted otherwise, the r²SCAN and rev-vdW-DF2 values are VASP's, shifted by our DFT code's difference from it on single points in r²SCAN. The HSE06 value comes from the same code and supercells as its levels, with no dispersion forces. The rev-vdW-DF2 value comes from single points in VASP on r²SCAN's structures and spins, at each charge within 0.5 eV of the lowest in r²SCAN. HSE06's and rev-vdW-DF2's formation energies haven't been checked against measurements.", "r²SCAN": {"program": "VASP, shifted towards our DFT code", "charge": -1, "energy_eV": 1.05}, "HSE06": {"no_value": "It isn't settled in this method."}, "rev-vdW-DF2": {"program": "VASP, shifted towards our DFT code", "charge": -1, "energy_eV": 1.01}, "agreement": {"on_the_sign": "they agree", "spread_eV": 0.04, "spread_as_percent_of_the_mean_size": 4}}, "explaining_quantities": {"about": "These are for the first supercell, and the charges that came out stable, except those whose energy is only an estimate. Each functional relaxes from the last one's structure, and stops once it's predicted to gain under 8 meV more (16 in r²SCAN, after its first step), so distances may be a few hundredths of an Å off its own minimum, or still the last one's. One k-point can split bonds that should be equal, by as much as 6% for a soft centre in a narrow gap, and so a splitting of that size doesn't show a real distortion. A guest's move off its site may be false too. Orbitals are Kohn–Sham ones at the supercell's one k-point, which misses the band edges, and count from that functional's own valence-band top with no correction for the cell's charge, so they aren't transition levels. The nearest atoms needn't all be bonded.", "host_band_edges_on_r²SCAN's_structure_with_the_mean_potentials_aligned": {"r²SCAN": {"valence_band_top_eV": 0.0, "conduction_band_bottom_eV": 2.06}, "HSE06": {"valence_band_top_eV": -0.28, "conduction_band_bottom_eV": 2.12}}, "host_static_permittivity_in_r²SCAN_principal_values": [10.2, 10.2, 10.2], "r²SCAN": {"moments_and_shares": "within VASP's atomic spheres", "nearest_atoms_of_the_replaced_atom_Å": {"P": [2.38, 2.38, 2.38, 2.38]}, "by_charge": {"+1": {"nearest_atoms_Å": {"P": [2.38, 2.39, 2.42, 2.43]}, "guest_off_its_site_Å": 0.04, "largest_move_of_a_host_atom_Å": 0.07, "the_cell's_moment_μB": 2, "moment_on_the_guest_μB": 0.07, "highest_filled_orbital": {"eV": -0.38, "percent_on_the_guest": 3}, "lowest_empty_orbital": {"eV": -0.14, "percent_on_the_guest": 9}}, "0": {"no_atom_moved_in_this_functional": true, "nearest_atoms_Å": {"P": [2.37, 2.37, 2.39, 2.39]}, "guest_off_its_site_Å": 0.01, "largest_move_of_a_host_atom_Å": 0.04, "the_cell's_moment_μB": 1, "moment_on_the_guest_μB": 0.04, "highest_filled_orbital": {"eV": -0.2}, "lowest_empty_orbital": {"eV": -0.13, "percent_on_the_guest": 9}}, "-1": {"no_atom_moved_in_this_functional": true, "nearest_atoms_Å": {"P": [2.37, 2.37, 2.37, 2.38]}, "guest_off_its_site_Å": 0.01, "largest_move_of_a_host_atom_Å": 0.04, "the_cell's_moment_μB": 0, "lowest_empty_orbital": {"eV": 2.54, "percent_on_the_guest": 2}}}}, "HSE06": {"moments_and_shares": "Hirshfeld's and Voronoi's, in our DFT code", "nearest_atoms_of_the_replaced_atom_Å": {"P": [2.38, 2.38, 2.38, 2.39]}, "by_charge": {"+1": {"is_settled": false, "nearest_atoms_Å": {"P": [2.39, 2.41, 2.44, 2.45]}, "guest_off_its_site_Å": 0.03, "largest_move_of_a_host_atom_Å": 0.09, "the_cell's_moment_μB": 2, "moment_on_the_guest_μB": 0.14, "highest_filled_orbital": {"eV": -0.41, "percent_on_the_guest": 2}, "lowest_empty_orbital": {"eV": 0.16, "percent_on_the_guest": 7}}, "0": {"is_settled": false, "nearest_atoms_Å": {"P": [2.39, 2.39, 2.42, 2.42]}, "guest_off_its_site_Å": 0.01, "largest_move_of_a_host_atom_Å": 0.05, "the_cell's_moment_μB": 1, "moment_on_the_guest_μB": 0.07, "highest_filled_orbital": {"eV": -0.2, "percent_on_the_guest": 7}, "lowest_empty_orbital": {"eV": 0.12, "percent_on_the_guest": 7}}, "-1": {"is_settled": false, "nearest_atoms_Å": {"P": [2.39, 2.4, 2.4, 2.4]}, "guest_off_its_site_Å": 0.0, "largest_move_of_a_host_atom_Å": 0.03, "the_cell's_moment_μB": 0, "highest_filled_orbital": {"eV": -0.2, "percent_on_the_guest": 6}, "lowest_empty_orbital": {"eV": 2.9, "percent_on_the_guest": 1}}}}, "DD-RSH-CAM": {"moments_and_shares": "Hirshfeld's and Voronoi's, in our DFT code", "nearest_atoms_of_the_replaced_atom_Å": {"P": [2.38, 2.38, 2.38, 2.38]}, "by_charge": {"+1": {"is_settled": false, "nearest_atoms_Å": {"P": [2.41, 2.43, 2.46, 2.47]}, "guest_off_its_site_Å": 0.03, "largest_move_of_a_host_atom_Å": 0.1, "the_cell's_moment_μB": 2, "moment_on_the_guest_μB": 0.12, "highest_filled_orbital": {"eV": -0.41, "percent_on_the_guest": 2}, "lowest_empty_orbital": {"eV": 0.39, "percent_on_the_guest": 6}}, "0": {"is_settled": false, "nearest_atoms_Å": {"P": [2.39, 2.4, 2.47, 2.53]}, "guest_off_its_site_Å": 0.1, "largest_move_of_a_host_atom_Å": 0.11, "the_cell's_moment_μB": 1, "moment_on_the_guest_μB": 0.06, "highest_filled_orbital": {"eV": -0.29, "percent_on_the_guest": 6}, "lowest_empty_orbital": {"eV": 0.48, "percent_on_the_guest": 7}}, "-1": {"is_settled": false, "nearest_atoms_Å": {"P": [2.41, 2.42, 2.41, 2.42]}, "guest_off_its_site_Å": 0.0, "largest_move_of_a_host_atom_Å": 0.04, "the_cell's_moment_μB": 0, "highest_filled_orbital": {"eV": -0.21, "percent_on_the_guest": 6}, "lowest_empty_orbital": {"eV": 3.06, "percent_on_the_guest": 1}}}}}, "structure": {"host": {"relaxed_in": "r²SCAN", "relaxed_by": "our DFT code", "cell": {"a": 5.579}, "sites": [["In", "1a", 0, 0, 0], ["Al", "3c", 0, 0.5, 0.5], ["P", "4e", 0.261, 0.261, 0.261]], "starting_structure": "an ordered model of a disordered alloy, made by putting other elements into a structure from the Materials Project or the Crystallography Open Database and relaxing it with the learned potential PET-OMat"}, "defect_in_r²SCAN": {"supercell_vectors_Å": [[-5.579, -5.579, 5.579], [-5.579, 5.579, 5.579], [-5.579, 0.0, -11.159]], "the_16_nearest_atoms_from_the_guest_by_charge_Å": {"+1": [["P", 1.52, -1.27, -1.32], ["P", -1.52, -1.27, 1.34], ["P", -1.52, 1.36, -1.31], ["P", 1.52, 1.36, 1.33], ["In", -0.03, -2.72, -2.75], ["In", 0.04, -2.72, 2.76], ["In", 0.01, 2.78, -2.75], ["In", -0.01, 2.78, 2.76], ["Al", -2.82, -2.75, 0.01], ["Al", 2.82, -2.75, 0.01], ["Al", -2.82, 0.02, -2.78], ["Al", 2.82, 0.04, -2.8], ["Al", 2.83, 0.02, 2.8], ["Al", -2.82, 0.04, 2.82], ["Al", 2.81, 2.83, -0.01], ["Al", -2.81, 2.84, 0.03]], "0": [["P", 1.47, -1.31, -1.31], ["P", -1.47, -1.31, 1.31], ["P", -1.48, 1.35, -1.3], ["P", 1.48, 1.35, 1.31], ["In", 0.02, -2.77, -2.76], ["In", -0.02, -2.77, 2.76], ["In", 0.0, 2.78, 2.76], ["In", 0.0, 2.78, -2.76], ["Al", -2.79, 0.02, -2.76], ["Al", 2.79, 0.02, 2.77], ["Al", 2.79, 0.0, -2.77], ["Al", -2.79, -0.01, 2.78], ["Al", -2.8, -2.79, 0.02], ["Al", 2.8, -2.79, -0.02], ["Al", -2.8, 2.82, 0.0], ["Al", 2.8, 2.82, 0.01]], "-1": [["P", 1.46, -1.32, -1.32], ["P", -1.46, 1.33, -1.32], ["P", -1.46, -1.32, 1.33], ["P", 1.46, 1.33, 1.33], ["In", -0.02, 2.78, -2.77], ["In", 0.03, -2.78, -2.77], ["Al", -2.78, 0.03, -2.77], ["In", 0.02, 2.77, 2.78], ["In", -0.03, -2.78, 2.78], ["Al", 2.79, -0.03, -2.77], ["Al", 2.78, 0.03, 2.78], ["Al", -2.78, -0.03, 2.78], ["Al", -2.78, -2.78, 0.04], ["Al", -2.78, 2.79, -0.02], ["Al", 2.79, -2.78, -0.02], ["Al", 2.78, 2.78, 0.03]]}}}, "notes": {"on all the methods": ["Charges from +1 to −1 were calculated, in a supercell of 48 atoms whose images lie 9.7 Å apart. There, at one mean-value k-point, away from Γ, VASP relaxed 23 defect structures with PBEsol, and then, with r²SCAN, the best at each charge that the defect held. A relaxation stops, often at its first step in the second functional, once it is predicted to gain under 4 meV more in the first or 8 meV in the second (16 after its first step), and that gain is counted. One that runs out of steps may have up to 50 meV left. The size correction (after Kumagai and Oba) uses a static permittivity of 10.2. Of the structures in PBEsol, 12 began from random distortions, at charges of +1, 0 and −1. Where PBEsol left other forms near the best there, the lowest few were relaxed in r²SCAN too. That stage found no clearly lower state that is counted.", "Every value leaves out spin–orbit coupling, which in r²SCAN narrows the host's gap by 0.04 eV (2%).", "The host was relaxed with its symmetry kept. On a coarser k-mesh that both codes took, VASP's gap with the supercell's PAW files differs from our DFT code's in HSE06 by +0.001 eV (+0.1%), and in DD-RSH-CAM by +0.004 eV (+0.1%).", "DD-RSH-CAM's share of exact exchange comes from the electronic permittivity in r²SCAN, and wasn't made self-consistent. Fitted to the screening in the random-phase approximation on r²SCAN's bands, its inverse range is 1.23 Å⁻¹.", "The search can still miss a lower structure. In 91 settled defects of a random sample, twelve further random starting structures at each charge that they held lowered the least energy at some Fermi level by over 0.1 eV in 11, in r²SCAN's first supercell. The median of those falls was 0.4 eV (17% of the gap), and the largest 1.9 eV. Counting unstable charges too, 27 of 424 states fell by over 0.1 eV. This record's values include no such further random structures.", "To scale any error here, 0.1 eV is 4.2% of this crystal's gap in HSE06. The tests and other runs of ours that the methods' notes cite mostly used earlier builds of the programs."], "on r²SCAN": ["Aligned by the mean electrostatic potential, HSE06's valence-band top lies 0.28 eV below r²SCAN's, and its conduction-band bottom 0.06 eV above r²SCAN's, whose gap is 2.06 eV with the supercell's settings. Unless it is said below, a deep level stays put while those edges move, so its depth changes by that edge's shift.", "With r²SCAN, VASP also relaxed the states that are stable or nearly so in a larger supercell, of 96 atoms whose images lie 13.7 Å apart, and corrected them likewise. That changed their energies by −0.42 eV at +1, −0.22 eV at 0 and −0.01 eV at −1. The results include those changes, while the structures and the relaxation that follows a capture are the first cell's. Any other charge takes the change of the nearest one that was repeated. Counting from the valence-band top, the first cell alone gave (0/−1) shallow, about 0.14 eV from the valence-band top by a hydrogen-like model. A still larger cell might move (+1/0) by up to as much again, either way.", "At a charge of +1 and 0 the hole has a wide orbital made of the band's own states, so that hole's energy is counted from the valence-band top, and moves with it from r²SCAN to HSE06.", "At a charge of −1, it has 4 P at 2.37 Å, where Al had 4 P at 2.38 Å. At a charge of 0, with one unpaired electron and 62% of the atoms' spin on six P and one Zn, it has 4 P at 2.37 to 2.39 Å, where Al had 4 P at 2.38 Å. At a charge of +1, with two unpaired electrons and 55% of the atoms' spin on four P and one Zn, it has 4 P at 2.38 to 2.43 Å, where Al had 4 P at 2.38 Å.", "These energies put the crystal 12 meV per atom above its competing phases of other formulas, which is within the functional's error, so it is taken as level with them, which narrows the chemical potentials' range or fixes them.", "The following capture's numbers are only for information, and aren't settled, since a carrier has a wide orbital, which so small a cell confines. At a charge of 0 the defect can capture an electron from the conduction-band bottom, which frees 2.20 eV. The atoms then move, by 0.7 amu^½ Å in mass-weighted distance, and give 0.08 eV to phonons, so the emission peaks at 2.12 eV. Of that relaxation, 0.04 eV is the correction for the cell's size, mostly for the ions' polarisation beyond it. The motion and its forces are only those within the cell. They relax too little within the cell for the phonons' energy to be told from noise, but by a classical estimate the band is 0.15 eV wide at half its height at 300 K. As it came, that energy is 40 meV, for a Huang–Rhys factor of 1.9, which is only for information. Any error in HSE06's gap passes into these energies.", "With the Fermi level less than 1.05 eV below the conduction-band bottom its energy is below zero, so it would form until it had pushed the Fermi level back.", "The level (0/−1) is probably shallow, since nearly all of its depth is the correction for the cell's size. The charge 0 is stable by only 0.01 eV, which is within this method's error, so it may not be stable at all. HSE06 often makes so wide a gap too narrow, by a few tenths of an eV or, in the widest, by over 2 eV, so levels may lie further from one edge or both than is given, and one just inside the true gap may be missed. The edges' error also passes into the formation energies of charged states, and of those with a shallow or localised carrier.", "The chemical potentials rest on energies at 0 K in r²SCAN, by our DFT code, of the elements, the host and any competing phases, each relaxed within its symmetry and searched for lower magnetic states in small cells. Those phases were picked from lists of known and predicted crystals by earlier calculations and learned potentials' estimates, so one may have been missed. Unmeasured cells that seem to be only the host with a little of the guest weren't counted.", "Only the nearest neighbours are listed, so longer bonds may be left out."], "on HSE06": ["Our DFT code then relaxed the perfect cell and three of the defect's structures in HSE06, on the same lattice. The perfect cell's atoms moved by up to 0.01 Å, which gained 0.00 eV, and the defect's structures were given the same moves beforehand. The valence-band top and the gap of 2.40 eV are HSE06's by our DFT code for the crystal's own cell, whose atoms were relaxed likewise, but on a k-mesh and with its symmetry kept. That hardly changed the gap.", "A carrier is widely spread in the hybrid. In so small a cell such a hole's exchange with itself and the size correction tend to make its level too deep, and it may really be shallow. The levels beside a charge of +1 aren't settled.", "At each structure's end our DFT code searched for a lower electronic state, with the net spin free. The atoms were held in that search, so it can miss a state that is lower only once they have moved. For the states that count it found none more than 0.03 eV lower.", "With r²SCAN, VASP also relaxed the states that are stable or nearly so in a larger supercell, of 96 atoms whose images lie 13.7 Å apart, and corrected them likewise. That changed their energies by −0.42 eV at +1, −0.22 eV at 0 and −0.01 eV at −1. HSE06 wasn't run in that cell, and its energies at those charges are given the same changes. A still larger cell might move a level by up to as much again, either way. Any other charge takes the change of the nearest one that was repeated.", "As the Fermi level rises through the gap, the defect's charge seems to go from +1 to 0, then −1. (+1/0) isn't settled, and came out 0.04 eV above the valence-band top and 2.36 eV below the conduction-band bottom. (0/−1) lies 0.30 eV above the valence-band top and 2.11 eV below the conduction-band bottom.", "Counting from the valence-band top, the study from r²SCAN's energies, in the same gap, has (+1/0) at 0.18 eV; (0/−1) at 0.21 eV.", "At a charge of −1, it has 4 P at 2.40 Å, where Al had 4 P at 2.38 Å. At a charge of 0, with one unpaired electron and 44% of the atoms' spin on three P and one Zn, it has 4 P at 2.39 to 2.42 Å, where Al had 4 P at 2.38 Å. At a charge of +1, with two unpaired electrons and 55% of the atoms' spin on four P and one Zn, it has 4 P at 2.39 to 2.45 Å, where Al had 4 P at 2.38 Å.", "The defect's own relaxation in HSE06 gained 0.01 eV at +1, 0.02 eV at 0 and 0.01 eV at −1. At a charge of +1 and 0 a carrier has a wide orbital, which in so small a cell gains up to 0.13 eV too much by exchange with itself, so it may be bound that much less.", "The following capture's numbers are only for information, and aren't settled, since a carrier has a wide orbital, which so small a cell confines. At a charge of 0 the defect can capture an electron from the conduction-band bottom, which frees 2.11 eV. Of that relaxation, 0.04 eV is the correction for the cell's size, mostly for the ions' polarisation beyond it. The motion and its forces are only those within the cell. They relax too little within the cell for the phonons' energy to be told from noise, but by a classical estimate the band is 0.17 eV wide at half its height at 300 K. As it came, that energy is 37 meV, for a Huang–Rhys factor of 2.7, which is only for information. The two states' parabolas cross 10.0 eV up, which is the classical barrier to capture without light. Any error in HSE06's gap passes into these energies.", "HSE06 often makes so wide a gap too narrow, by a few tenths of an eV or, in the widest, by over 2 eV, so levels may lie further from one edge or both than is given, and one just inside the true gap may be missed.", "Only the nearest neighbours are listed, so longer bonds may be left out."], "on DD-RSH-CAM": ["Our DFT code then relaxed the perfect cell and three of the defect's structures in DD-RSH-CAM, on the same lattice. The perfect cell's atoms hardly moved. The valence-band top and the gap of 2.55 eV are DD-RSH-CAM's by our DFT code for the crystal's own cell, whose atoms were relaxed likewise, but on a k-mesh and with its symmetry kept. That hardly changed the gap. DD-RSH-CAM's share of exact exchange falls from 100% at short range to 13% at long range, which is the inverse of the crystal's electronic permittivity, and is half way between at 0.4 Å.", "At each structure's end our DFT code searched for a lower electronic state, with the net spin free. The atoms were held in that search, so it can miss a state that is lower only once they have moved. For the states that count it found none more than 0.03 eV lower.", "With r²SCAN, VASP also relaxed the states that are stable or nearly so in a larger supercell, of 96 atoms whose images lie 13.7 Å apart, and corrected them likewise. That changed their energies by −0.42 eV at +1, −0.22 eV at 0 and −0.01 eV at −1. DD-RSH-CAM wasn't run in that cell, and its energies at those charges are given the same changes. A still larger cell might move a level by up to as much again, either way. Any other charge takes the change of the nearest one that was repeated.", "Its levels in DD-RSH-CAM aren't settled, since at a charge of +1 a carrier has a wide orbital, which in so small a cell gains up to 0.2 eV too much by exchange with itself.", "Counting from the valence-band top, the study from r²SCAN's energies, in HSE06's gap of 2.4 eV, has (+1/0) at 0.18 eV; (0/−1) at 0.21 eV. That puts (+1/0) 2.22 eV and (0/−1) 2.20 eV below HSE06's conduction-band bottom.", "These further numbers aren't settled. By DD-RSH-CAM's own states, at +1, 0 and −1, (+1/0) lies 0.10 eV above the valence-band top, and (0/−1) lies 0.46 eV above the valence-band top. The energy of so spread a hole depends on the cell. At its one k-point, the perfect crystal's highest filled level lies 0.45 eV below the valence-band top, and the hole gains up to 0.23 eV by exchange with itself."]}, "run_times": ["HSE06 single point, with a search for lower states, in our DFT code, 2 runs (48 atoms): 30 to 54 s each on 8 vCPUs (AMD EPYC).", "HSE06 relaxation, with a search for lower states, in our DFT code, 4 runs (48 atoms): 34 to 618 s each on 8 vCPUs (AMD EPYC, Intel Xeon).", "HSE06 band edges of the host in our DFT code, 2 runs (8 atoms): 5 to 9 s each on 16 vCPUs (AMD EPYC).", "HSE06 relaxation of the host's own cell in our DFT code (8 atoms): 13 s on 8 vCPUs (AMD EPYC).", "DD-RSH-CAM single point, with a search for lower states, in our DFT code (48 atoms): 67 s on 8 vCPUs (AMD EPYC).", "DD-RSH-CAM relaxation, with a search for lower states, in our DFT code, 4 runs (48 atoms): 33 to 395 s each on 8 vCPUs (AMD EPYC).", "DD-RSH-CAM band edges of the host in our DFT code, 2 runs (8 atoms): 6 to 10 s each on 16 vCPUs (AMD EPYC).", "DD-RSH-CAM relaxation of the host's own cell in our DFT code (8 atoms): 36 s on 8 vCPUs (Intel Xeon).", "HSE06 single point of a reference in our DFT code, 2 runs (1 to 2 atoms): 11 to 15 s each on 8 vCPUs (AMD EPYC).", "r²SCAN single point, with a search for lower states, in our DFT code, 4 runs (48 atoms): 22 to 125 s each on 8 vCPUs (AMD EPYC, Intel Xeon).", "r²SCAN single point of a reference in our DFT code, 2 runs (1 to 2 atoms): 3 to 7 s each on 8 vCPUs (AMD EPYC, Intel Xeon)."]}